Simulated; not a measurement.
{"formula": "YVB4", "space_group": "Pbam", "property": "surface energy and work function", "of": {"face": "(0 1 0)", "termination": "2 B, with Y at 0.43 Å beneath it as cut"}, "method": {"name": "r²SCAN on a slab", "program": "dft", "known_error": "In our r²SCAN tests, work functions were 0.2 eV too low on average and up to 0.7 (37 faces of 16 crystals), and five elements' mean surface energies within 21% of measurement; compounds' are untested."}, "notes": ["The surface stress is rough: in our test on one face of a metal, it went from 0.8 to 1.9 N/m with the mesh and the thickness.", "The cut breaks 38.7 Y–B (2.66 to 2.74 Å), 9.7 B–B (1.83 Å) and 9.7 Y–V (3.09 Å) bonds per nm², for the two new faces together.", "The slab is bare and stoichiometric. A learned potential (PET-OMat) chose its cut and starting positions, from which r²SCAN relaxed it. A reconstruction may have been missed, and no other thickness was tried."], "structure": {"cell": {"a": 6.005, "b": 11.621, "c": 3.439}, "sites": [["Y", "4g", 0.1239, 0.1515, 0], ["V", "4g", 0.1266, 0.4173, 0], ["B", "4h", 0.0233, 0.6918, 0.5], ["B", "4h", 0.1144, 0.5473, 0.5], ["B", "4h", 0.1364, 0.9675, 0.5], ["B", "4h", 0.2146, 0.8147, 0.5]], "relaxed_in": "r²SCAN", "starting_structure": "a calculated one from the Materials Project", "slab": {"atoms": 24, "thickness_A": 11.6, "surface_cell": {"a": 3.44, "b": 6.0, "gamma": 90.0}}}, "values": {"surface_energy_J_per_m2": 2.8, "work_function_eV": 4.18, "tensile_surface_stress_averaged_over_directions_N_per_m": -0.3, "outer_atoms_move_out_from_slab_middle_A": {"B": -0.13}}, "ground_state": {"method": "r²SCAN", "program": "dft", "energy_above_hull_meV_per_atom": 0, "magnetic_order": "none"}, "run_times": {"this_property": ["The learned potential PET-OMat, first guess at the structure, which DFT may not use (24 atoms): 10 s on 4 vCPUs (AMD EPYC).", "The learned potential PET-OMat, screening and relaxations of candidate slabs, 4 runs: from 44 s (at most 112 atoms, 1 face) to 3.7 min (at most 112 atoms, 12 faces) on 16 vCPUs, summing to 7.5 min.", "r²SCAN relaxation in a fixed cell, 3 runs (cell with vacuum, 6 steps): from 21 s (24 atoms, 66 k-points) to 94 s (120 atoms, 12 k-points) on 16 vCPUs (AMD EPYC), summing to 2.9 min.", "r²SCAN single point, 6 runs: from 21 s (24 atoms, 880 k-points) to 2.0 min (120 atoms, 30 k-points, cell with vacuum) on 16 vCPUs (AMD EPYC), summing to 5.0 min.", "Together these used 4.1 vCPU-hours.", "These runs were for 3 cuts of its faces together."]}}